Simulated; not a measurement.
{"step": "Ir(Me-amd)(CO)2* → Ir(Me-amd)(CO)* + CO*", "covered_by": "Me-amd*, 3 in the cell, or 1.9 a nm²", "abbreviations": {"Me-amd": "N,N'-dimethylacetamidinate, C4H9N2"}, "face": "Ir(111)", "about": "Part of a network of reactions for the thermal atomic layer deposition of Ir on itself. The slab was cut from the crystal at rev-vdW-DF2's lattice (a = 3.859 Å), and is 11.1 Å thick, with its lowest 67% of atoms held. In rev-vdW-DF2's tests of this slab with Cl, CO and an adatom, a finer k-mesh than the energies' moved an energy of adsorption by up to 0.02 eV (1.0%), a wider cell (where the site was the same) by 0.05 eV (2.3%), and more held layers by 0.06 eV (2.9%), where the percentages are of those energies' mean size.", "method": "Plane-wave PAW DFT in our DFT code. rev-vdW-DF2 made the structures and vibrations, from starts that learned potentials proposed, and r²SCAN+rVV10, optB88-vdW and RPBE are single points on those structures. optB88-vdW is close kin to rev-vdW-DF2, so their agreement shows little. RPBE has no dispersion, so it binds large fragments too weakly, to the slab and to each other. A star marks what is adsorbed. Energies are electronic, with no zero-point energy unless they say so. PET-MAD ran with D3 dispersion. The slab is Ir150, with its lowest 100 atoms held, in a cell of 1.61 nm² by 30 Å, with a dipole correction. Its k-mesh is 2×2 shifted for structures and 3×3 shifted for energies, which are extrapolated from a Gaussian smearing of 0.2 eV. Each energy had a search for lower electronic states. rev-vdW-DF2's also tested for a magnet, and the other methods have spin only where it found one. In a bond or a structure the slab's atoms are marked (s) and the layer's (l), and z is from the slab's highest atom under the layer alone. Atoms count as bonded within 1.22 times the sum of their covalent radii plus 0.1 Å, and hollows of different stacking aren't told apart. Wavenumbers are with the slab held still, so by the reduced mass the stretch of a bond to one of its atoms is too low, by up to about half where that atom is much the lighter. The layer is held still too, so the stretch of a heavy atom's bond to one of its light atoms can be several times too low. The layer's copies are spectators, and whatever the equation names is added to them. Every structure has that same count, which stay whole on the slab but are arranged anew, and its energy is taken against the layer alone, as its own search arranged it, which needn't be the lowest way. What is added can squeeze the spectators into the rest of a small cell, which can cost more than on a wide face at this coverage. Only a metal atom that is added, bare or in a complex, may bond to spectators, and not if one of its ligands is their like. Any other bond to one counts as another species, and so as another step. Whether such a layer would form, or last at a process's temperature, isn't tested here. Each reactant and product is at its lowest found, in a cell of its own with the whole layer. But Ir(Me-amd)(CO)2* was sought by landing the free molecule, so a lower form may lie behind a barrier. A path may pass through such a form, and the values still count from the given one.", "the_layer_alone_in_rev-vdW-DF2": {"copies_by_their_bonds": {"N to 1 Ir (×2)": 3}}, "search": "The learned potential PET-MAD began 18 scans and 40 guesses with the bonds half made, tried tops in 64 further arrangements of the spectators, and refined the lowest. DFT tried 2 of its lowest paths, and a lower one may exist. Moves between sites, of the spectators too, are taken to be faster than the step.", "known_errors": ["Against 15 barriers of small molecules on Ru, Rh, Ir and NiAl, derived from measurements (three are those of functionals that match molecular beams, one of them RPBE), the mean absolute error was 0.41 eV (46% of the mean size) in rev-vdW-DF2, 0.50 (55%) in r²SCAN+rVV10, 0.35 (39%) in optB88-vdW and 0.16 (18%) in RPBE. On average rev-vdW-DF2 put the 7 from the gas 0.56 eV (77%) too low, the 5 splittings on the surface 0.29 eV (31%) too low and the 3 recombinations 0.28 eV (22%) too high. In rev-vdW-DF2, 29 differences between them of over 0.2 eV (0.87 on average) were 58% off, and 86% had the right sign. So rev-vdW-DF2 missed our pass mark (0.2 eV and 25%, with differences under 50% off and 85% right in sign). RPBE met it. Trends between faces are barely tested. No measured case had a halogen, a precursor or a large ligand, or was on Mo or a silicide.", "In all 26 whole reactions that were checked against tabulated enthalpies (of metal halides, carbonyls and RuO₄), all four methods put the way from the gaseous precursor to the film too far uphill, by a mean 1.6 to 1.9 eV a molecule (47% to 57% of the mean size). Their spread doesn't show this error, and how it's shared among the steps is unknown.", "That check is of clean faces. Among spectators only two values were checked, water's binding among O on Ru and CO's barrier to burning among O on Rh (with 0.44 of a layer, against the measured 0.5), and the mean absolute error was 0.18 eV (20% of the mean size) in rev-vdW-DF2, 0.33 (37%) in r²SCAN+rVV10, 0.18 (21%) in optB88-vdW and 0.27 (30%) in RPBE. These are too few for a pass.", "A lower arrangement may exist. A fragment that is no step's reactant has seldom had such a start.", "Of 161 random states and tops on covered faces, a search twice as long from another seed found one lower by over 0.1 eV for 29 (18%), by 1.12 eV at most, and only a higher one for 25. It found one for 1 of the 2 that had none.", "In 14 random cases with no spin in the narrower cells, VASP's r²SCAN+rVV10 gave the saddles' heights over their two ends within 0.008 eV of this program's on average (1.0% of their mean size), and 0.04 eV at worst."], "outcome": "The top is a saddle that was converged on DFT's forces, with a negative curvature along its mode. DFT relaxations from its two sides gave the structures before and after it. Those could stop at 0.05 eV/Å, so either may be a shelf and no true minimum.", "top_above_the_reactants_eV": {"covered": {"rev-vdW-DF2": 0.15, "r²SCAN+rVV10": 0.07, "optB88-vdW": 0.14, "RPBE": 0.09, "range": "0.08 eV, 71% of their mean size (0.08 eV without RPBE)"}, "clean": {"rev-vdW-DF2": 0.07, "r²SCAN+rVV10": -0.04, "optB88-vdW": 0.14, "RPBE": 0.82}}, "top_above_the_free_molecule_eV": {"covered": {"rev-vdW-DF2": -2.96, "r²SCAN+rVV10": -3.69, "optB88-vdW": -2.97, "RPBE": 0.45, "range": "4.14 eV, 164% of their mean size (0.73 eV without RPBE)", "signs": "differ, but only by RPBE's"}, "clean": {"rev-vdW-DF2": -3.32, "r²SCAN+rVV10": -4.0, "optB88-vdW": -3.21, "RPBE": -0.64}}, "rise_of_the_top_from_the_clean_face_eV": {"rev-vdW-DF2": 0.36, "r²SCAN+rVV10": 0.31, "optB88-vdW": 0.24, "RPBE": 1.09, "range": "0.85 eV, 170% of their mean size (0.12 eV without RPBE)", "signs": "agree"}, "entrance": "PET-MAD pressed the molecule through the layer onto the slab and lifted it off in several ways, and DFT relaxed only the highest point of the lowest one or two, with the height of its centre held and springs that keep its bonds from stretching far, which can raise it. A point whose layer then moved by over 0.8 Å is passed over, so the easiest way in may be lower. It lay 3.5 Å from the slab, and at -0.63 eV against the free molecule in rev-vdW-DF2. So no clear barrier over the gas was seen, but the potential may hide one further in.", "rates": {"about": "By transition-state theory, at kT/h over the highest in free energy of the top and the two sides, with no tunnelling, diffusion or count of equivalent paths. Where two fragments meet, a constant is per site, and is to be multiplied by both coverages. The adsorbate's atoms vibrate harmonically on a rigid slab, with imaginary modes and those under 50 cm⁻¹ raised to that, which understates the entropy of what is loosely bound. They leave out the layer's own vibrations and the entropy of its arrangements. The products apart have no energy here, so no rise to them is counted.", "°C": [200, 300, 400], "forward": {"rev-vdW-DF2_zero_point_change_to_the_top_eV": 0.0, "rev-vdW-DF2_prefactor_over_the_top_at_300_°C_per_s": "2.8e+12", "log10_rate_constant_per_s": {"rev-vdW-DF2": [10.8, 11.1, 11.3], "r²SCAN+rVV10": [11.6, 11.8, 11.9], "optB88-vdW": [10.9, 11.2, 11.4], "RPBE": [11.4, 11.6, 11.8], "range": [0.8, 0.7, 0.6], "range_without_RPBE": [0.8, 0.7, 0.6]}}, "from_the_gas": {"about": "Of an ideal gas that is trapped at every collision, and then either leaves or takes this step, on 15 sites a nm². It assumes a free way to where the path begins, which may be a ready hole in the layer, so the real chance may be orders of magnitude lower.", "collisions_per_site_and_s_at_10_Pa": [4400.0, 4000.0, 3700.0], "log10_chance_per_collision_if_the_way_in_is_free": {"rev-vdW-DF2": [0.0, 0.0, 0.0], "r²SCAN+rVV10": [0.0, 0.0, 0.0], "optB88-vdW": [0.0, 0.0, 0.0], "RPBE": [-15.3, -14.5, -13.8], "range": [15.3, 14.5, 13.8], "range_without_RPBE": [0.0, 0.0, 0.0]}}}, "in_rev-vdW-DF2": {"apart": {"Ir(Me-amd)(CO)2*": "Ir to 3 Ir; N to 1 Ir (×2); C to 1 Ir (×2)"}, "along_the_path": {"before": {"eV_against_the_top_on_the_structures_mesh": -0.17, "parting_Ir1–C19_Å": 2.04, "bonded": "Ir to 3 Ir; N to 1 Ir (×2); C to 1 Ir (×2)"}, "top": {"eV_against_the_top_on_the_structures_mesh": 0.0, "parting_Ir1–C19_Å": 2.66, "bonded": "Ir to 4 Ir; N to 1 Ir (×2); C to 1 Ir (×2)"}, "after": {"eV_against_the_top_on_the_structures_mesh": -0.06, "parting_Ir1–C19_Å": 3.22, "bonded": "Ir to 3 Ir; N to 1 Ir (×2); C to 1 Ir (×2)"}}, "at_the_top": {"bonds_to_the_slab_Å": {"Ir1–Ir(s)": [2.54, 2.65, 3.04, 3.05], "N6–Ir(s)": [2.06], "C7–Ir(s)": [2.12], "N12–Ir(s)": [2.13], "C19–Ir(s)": [1.85]}, "own_bonds_Å": {"Ir1–N6": 2.09, "C2–N6": 1.47, "N6–C7": 1.52, "C7–C8": 1.51, "Ir1–N12": 2.07, "C7–N12": 1.48, "N12–C13": 1.45, "Ir1–C17": 1.83, "C17–O18": 1.18, "C19–O20": 1.18}, "bader_charge_e": -0.54, "bader_charges_e": {"Ir1": 0.58, "C2": 0.32, "N6": -0.85, "C7": 0.43, "C8": 0.02, "N12": -0.92, "C13": 0.33, "C17": 0.82, "O18": -1.15, "C19": 0.86, "O20": -1.15}, "work_function_eV": {"the_layer_alone": 3.44, "with_it": 3.58}, "wavenumbers_cm-1": "35i 45 101 112 115 119 135 136 182 192 205 265 277 296 303 327 335 345 359 406 443 470 472 491 515 527 545 559 648 708 784 1013 1021 1067 1078 1091 1103 1128 1137 1184 1337 1370 1374 1398 1400 1410 1417 1430 1438 1855 1889 2853 2897 2915 2941 2983 3000 3018 3022 3026", "to_the_nearest_spectators_Å": ["O20–H(l) 2.55", "H14–C(l) 2.63", "C19–N(l) 2.93"], "structure_Å": "Ir1 0.00 0.00 2.03; C2 2.58 1.44 2.92; H3 2.43 1.09 3.95; H4 3.66 1.59 2.72; H5 2.07 2.40 2.76; N6 2.03 0.48 1.95; C7 2.57 -0.95 1.98; C8 3.51 -1.26 3.12; H9 3.83 -2.31 3.05; H10 4.41 -0.64 3.04; H11 3.04 -1.10 4.11; N12 1.26 -1.65 2.00; C13 1.16 -2.89 2.75; H14 1.92 -3.61 2.38; H15 1.33 -2.69 3.83; H16 0.17 -3.32 2.60; C17 -0.51 0.81 3.59; O18 -0.80 1.34 4.60; C19 -2.06 -1.68 2.09; O20 -2.26 -2.07 3.18; Ir(s) -2.06 -1.40 0.26; Ir(s) -0.81 1.09 -0.12; Ir(s) 0.67 -1.51 -0.04; Ir(s) 1.98 1.00 -0.05; Ir(s) 3.35 -1.36 0.05; H(l) -1.93 -4.59 3.35; C(l) 2.28 -6.17 2.86; N(l) -4.94 -1.13 2.05"}}, "notes": ["Where a top lies below the reactants or the products, the barrier is only the rise to the higher of those.", "In RPBE the reactant lies above the free molecule at this structure, so barriers and rates from that state mean little there."], "run_times": ["a search for a fragment's layers with the learned potential PET-MAD (270 atoms): 10,262 s on 16 vCPUs (AMD EPYC).", "anneals by molecular dynamics, and relaxations with a learned potential, and not DFT (195 atoms): 79 s on one shared H100.", "relaxations with a learned potential, and not DFT (195 atoms): 2 s on one shared H100.", "rev-vdW-DF2 relaxation of a slab in our DFT code, 4 runs (195 atoms): 414 to 632 s each on 16 vCPUs (AMD EPYC).", "a run of our DFT code that needed more memory (195 atoms): 416 s on 16 vCPUs (AMD EPYC).", "rev-vdW-DF2 single point on a slab in our DFT code, with a search for lower electronic states, 2 runs (195 to 215 atoms): 862 to 1,614 s each on 32 vCPUs (AMD EPYC, Intel Xeon).", "a search for a fragment's poses with the learned potential PET-MAD (170 atoms): 3,272 s on 16 vCPUs (AMD EPYC).", "a search for a step's saddles with the learned potential PET-MAD, 2 runs (170 to 215 atoms): 2,774 to 2,976 s each on 16 vCPUs (Intel Xeon).", "a search for a fragment's poses among spectators with the learned potential PET-MAD (215 atoms): 4,314 s on 16 vCPUs (Intel Xeon).", "rev-vdW-DF2 search for a saddle and its ends in our DFT code, with the learned potential PET-MAD choosing the steps (215 atoms): 3,574 s on 16 vCPUs (Intel Xeon).", "r²SCAN+rVV10 single point on a slab in our DFT code, with a search for lower electronic states (195 atoms): 1,073 s on 16 vCPUs (AMD EPYC).", "optB88-vdW single point on a slab in our DFT code, with a search for lower electronic states (195 atoms): 445 s on 16 vCPUs (AMD EPYC).", "RPBE single point on a slab in our DFT code, with a search for lower electronic states (195 atoms): 260 s on 16 vCPUs (AMD EPYC).", "rev-vdW-DF2 single point on a slab in our DFT code, with a search for lower electronic states (195 atoms): 125 s on 16 vCPUs (AMD EPYC).", "r²SCAN+rVV10 single point on a slab in our DFT code, with a search for lower electronic states (215 atoms): 469 s on 32 vCPUs (AMD EPYC).", "optB88-vdW single point on a slab in our DFT code, with a search for lower electronic states (215 atoms): 138 s on 32 vCPUs (AMD EPYC).", "RPBE single point on a slab in our DFT code, with a search for lower electronic states (215 atoms): 254 s on 32 vCPUs (Intel Xeon).", "rev-vdW-DF2 force constants of an adsorbate by finite differences in our DFT code, 4 runs (215 atoms): 1,606 to 4,828 s each on 16 vCPUs (AMD EPYC, Intel Xeon)."]}